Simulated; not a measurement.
{"formula": "PrCu2Si2", "space_group": "I4/mmm", "property": "Raman spectrum", "method": {"name": "harmonic modes at Γ, from force constants by perturbation theory in r²SCAN", "program": "Our DFT code, with our own scripts for the modes and their symmetries", "known_error": "In our tests on 8 metals, half of 23 measured Raman lines were met within 2.1%, but three were 13 to 15% off."}, "notes": ["Only a few kinds of bond are examined in naming a mode's motion, so it may also stretch others.", "The lines' areas aren't calculated.", "The k-points can move a metal's low modes far: in our tests a denser mesh raised one by half in one metal, and made a large imaginary one real in another.", "Our tests of these vibrations against measurement had no crystal with a partly filled 4f shell in the core.", "The remaining notes are on the crystal's structure and ground state.", "Pr is calculated as trivalent, with its 4f electrons held in the core, so their moment and levels are left out. Its PAW file is pslibrary's, regenerated with an added f projector that was set by agreement with VASP."], "caution": "Some of these results are doubtful; see the notes after them.", "structure": {"cell": {"a": 4.094, "c": 9.901}, "sites": [["Pr", "2a", 0, 0, 0], ["Cu", "4d", 0, 0.5, 0.25], ["Si", "4e", 0, 0, 0.3777]], "relaxed_in": "r²SCAN", "starting_structure": "a calculated one from the Materials Project"}, "values": {"lines_allowed_by_symmetry": 4, "strongest_line_cm-1": null, "strongest_line_percent_of_area": null, "strongest_line_efficiency_1e-9_per_cm_per_sr": null, "total_efficiency_1e-9_per_cm_per_sr": null, "lines": [{"frequency_cm-1": 103, "symmetry": "Eg", "kinetic_energy_and_motion": "Cu 87%"}, {"frequency_cm-1": 154, "symmetry": "B1g", "kinetic_energy_and_motion": "Cu 100%"}, {"frequency_cm-1": 316, "symmetry": "Eg", "kinetic_energy_and_motion": "Si 87%; stretches Cu–Si"}, {"frequency_cm-1": 383, "symmetry": "A1g", "kinetic_energy_and_motion": "Si 100%; stretches Si–Si and Cu–Si"}], "optical_modes_by_where_symmetry_allows_them": {"Raman": "A1g + B1g + 2Eg", "infrared": "2A2u + 2Eu"}}, "ground_state": {"method": "r²SCAN", "program": "our DFT code", "energy_above_hull_meV_per_atom": 0, "magnetic_order_without_4f_moments": "none"}, "notes_on_the_results": {"notes": ["In r²SCAN the crystal has no gap, so any laser would be in resonance.", "A separate calculation of its harmonic spectrum, by frozen waves, found no imaginary mode at its own wavevectors."]}, "run_times": {"this_property": ["Our DFT code, r²SCAN DFPT Γ-point phonons with their ground state (5 atoms, 1,125 k-points): 3.0 min on 16 vCPUs (Intel Xeon)."]}}